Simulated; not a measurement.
{"formula": "ZrCr2", "space_group": "Fd-3m", "property": "the elastic constants, and the bulk, shear and Young's moduli", "method": {"name": "small strains, starting from the crystal as relaxed in BEEF-vdW", "program": "VASP 6.6.1", "run_in": "BEEF-vdW", "as_run": ["VASP strained the relaxed crystal, in BEEF-vdW."], "in_general": "The cell is strained slightly along each independent direction, its atoms are relaxed, and the elastic constants are read from the stresses, in the ground state's own method and magnetic order. The moduli are Hill's means for a dense polycrystal at 0 K. They say how a perfect crystal gives at first, and nothing of when it yields or breaks. Our DFT code, VASP or ABINIT gives the forces and stresses, and our own scripts fit the constants to them. Outside our DFT code they also relax the atoms, and they correct VASP's stress for its cutoff."}, "notes": ["VASP strained the relaxed crystal, in BEEF-vdW."], "values": {"bulk_modulus_in_GPa": 179, "shear_modulus_in_GPa": 55, "Young's_modulus_in_GPa": 150}, "structure": {"origin_choice": 2, "cell": {"a": 7.147}, "sites": [["Zr", "8a", 0.125, 0.125, 0.125], ["Cr", "16d", 0.5, 0.5, 0.5]], "relaxed_in": "BEEF-vdW", "starting_structure": "a measured one from the Crystallography Open Database"}, "notes_on_the_results": {"notes": ["Elastic constants in GPa (atoms relaxed under strains of about 2%): C₁₁ = 247, C₁₂ = 146, C₄₄ = 58.4.", "A polycrystal, by Hill's mean: bulk modulus 179 GPa, shear modulus 55.1 GPa, Young's modulus 150 GPa, Poisson's ratio 0.36."]}, "run_times": {"this_calculation": ["The learned potential PET-OMat, finite-difference Hessian to precondition DFT's relaxation, 2 runs (6 atoms): 8 s each on 4 vCPUs (Intel Xeon).", "VASP, BEEF-vdW relaxation in a fixed cell for the elastic constants, 2 runs (6 atoms, 14×14×14 k-mesh, 3 steps): 10 to 16 min each on 16 vCPUs.", "Together these used 7.0 vCPU-hours."]}}